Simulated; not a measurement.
{"material": "amorphous SiO₂/largely crystalline HfO₂ with an oxide layer of 50% Dy and 50% P", "family": "dipole layers between amorphous silica and largely crystalline hafnia", "design": {"dopant": "Dy", "codopant": "P", "share": 50}, "added_cations_1e14_per_cm2": {"Dy": 3.63, "P": 3.63}, "method": "Learned potentials made this structure. NEP89 quenched the two films, and PET-MAD relaxed them, and then, with every mass set to 25 u, melted the middle of the stack at 5000 K, held it at 3200 K for 4.5 ps, cooled it to 1400 K in 9 ps and then to 100 K, and relaxed it. r²SCAN in our DFT code at 500 eV (PAW, Γ point, dipole correction) then relaxed it for up to 12 steps, towards 0.12 eV/Å. Atoms tagged 0 stayed where the potentials put them, and those tagged 2 moved as one body. The undoped stacks' and crystalline oxides' values were calculated beforehand in our DFT code, with the same PAW files. A threshold shift is the vacuum step of a blank, which is the same stack with a layer of HfO₂, less this stack's. The learned potential is poor for open 4f shells, so it melted Y in place of Dy, and only the DFT relaxation tells the two apart. There Dy is trivalent, with its 4f electrons held in the core, so their levels are left out of the gap. In trials with P alone, no chain of bonds joined the silica to the hafnia in 3 of 16 cells. The shift of such a cell is that of two separate faces with the oxide between them, and not of a bonded gate stack.", "check_against_measurements": "This method missed its check: for six elements, differences between mean shifts were 0.32 V off, where 0.25 was allowed and predicting no change gives 0.44. That supports a large change's direction, and not its size. The other quantities are unchecked. Measured with Dy alone, in other stacks: about −0.25 V from a 1 nm cap, of which an unknown share reached the interface (Van Elshocht et al., Journal of Vacuum Science and Technology B 27, 209, 2009). No measured shift was compared for P.", "limits": "There is no silicon channel, gate metal or fixed charge, and the layer was put at the interface by hand. The potentials have no explicit long-range electrostatics. PET-MAD's energies favour large dipoles more than r²SCAN's do, so it probably exaggerates differences between layers. The slab's free faces can set its gap. The melt's height is fixed by an assumed volume for each oxide, which the added thickness mostly repeats.", "note": "This is one small glass. Its step scatters from glass to glass by 0.6 to 1.2 V, depending on the layer, so only the mean of many is a prediction. A state's shares are as our DFT code divides it among the atoms, and another division would give other shares.", "caution": "Some of these results are doubtful; see the notes after them.", "zero_of_the_shifts": "The blank only adds HfO₂ to HfO₂, which should shift nothing, yet its vacuum step lies 0.26 ± 0.05 V from that of the stack with no layer, for an unknown cause. So the zero of these shifts is unsure by about that much, and those from the blank were mostly more negative than the measured ones. This layer's mean shift is negative from the blank and positive from the stack with no layer, so the calculation doesn't show which way it moves a threshold.", "threshold_shift_of_all_cells_V": {"mean": -0.204, "standard_error": 0.08, "cells": 128, "mean_from_the_stack_with_no_layer": 0.061}, "r2SCAN": {"vacuum_step_hafnia_less_silica_eV": -0.783, "slab_gap_eV": 3.66, "highest_filled_state_shares": {"Si": 0.0, "O": 0.92, "Hf": 0.08, "Dy": 0.0, "P": 0.0}, "lowest_empty_state_shares": {"Si": 0.0, "O": 0.44, "Hf": 0.54, "Dy": 0.01, "P": 0.01}, "threshold_shift_V": -1.07, "largest_force_left_eV_per_angstrom": 0.099, "dopants": {"Dy": {"effective_coordination_number": 4.63, "oxygen_bond_angstrom": 2.237, "share_of_its_oxygens_on_Si": 0.39, "share_of_its_oxygens_on_Hf": 0.39}, "P": {"effective_coordination_number": 3.9, "oxygen_bond_angstrom": 1.538, "share_of_its_oxygens_on_Si": 0.13, "share_of_its_oxygens_on_Hf": 0.6}}, "Si_O_Si_bridges": 43, "oxygens_on_one_Si": 10, "O_O_bonds": 0}, "structure_from_the_learned_potentials": {"cell_angstrom": [10.5, 10.5, 30.0], "elements": "Si Si Si O O O O O Si O O O O O O O O O Si O Si O O O Si O O O O O Si O Si O O Si Si O Si Si Si O O O Si O O O Si O O Si O Si Si O O O O O O O O Si O O O Si Si O Si Si Hf O O Hf Hf O Hf O O O O O O Hf O Hf O Hf Hf O O Hf Hf O O O O Hf O O Hf O O O O Hf Hf Hf O Hf O O O O O Hf O O O O O Hf O Hf Hf O Hf O O O Hf O Hf O O O O O Hf O O O O O O Dy P P O O P P O Dy Dy O O O O O O O Dy O O O", "tags": "101000110010010110110100101010110101100011110110011011010001100101011000122122212221121222221212122211121121112211112121112121221111222221211121111111111111111111111111", "positions_angstrom": [[5.706, 7.551, 11.301], [5.356, 6.507, 5.995], [5.558, 1.486, 9.418], [4.18, 5.397, 5.834], [1.628, 4.806, 5.762], [1.114, 8.47, 7.929], [4.413, 1.907, 10.549], [4.931, 4.377, 12.25], [8.049, 5.33, 6.207], [6.78, 2.412, 8.66], [8.984, 2.887, 15.101], [6.089, 2.103, 6.143], [2.906, 4.525, 8.058], [2.786, 2.964, 12.372], [0.042, 10.028, 6.13], [6.696, 0.245, 13.071], [6.535, 6.158, 11.33], [6.75, 5.894, 5.402], [3.37, 5.485, 9.261], [6.638, 8.664, 11.913], [1.043, 8.726, 6.337], [5.571, 8.101, 9.799], [2.514, 9.02, 5.778], [9.442, 9.755, 8.463], [0.364, 1.338, 9.69], [4.476, 9.098, 7.681], [4.192, 7.336, 11.853], [7.927, 3.803, 6.715], [0.701, 1.451, 14.986], [8.487, 1.21, 6.912], [8.708, 3.637, 10.81], [0.594, 10.077, 10.098], [0.017, 8.71, 9.087], [8.891, 3.804, 12.477], [3.513, 2.834, 6.121], [9.652, 1.38, 15.321], [8.067, 3.707, 13.918], [0.571, 7.324, 5.676], [4.574, 1.642, 6.494], [4.758, 7.742, 8.515], [2.93, 1.736, 11.289], [9.593, 2.289, 10.309], [6.479, 0.401, 10.316], [2.543, 0.377, 12.038], [0.358, 5.767, 6.116], [1.732, 2.001, 10.191], [1.535, 7.756, 11.92], [5.62, 6.753, 7.578], [9.351, 6.058, 8.641], [2.501, 5.59, 10.629], [9.103, 4.885, 9.798], [4.083, 9.208, 6.1], [4.869, 4.958, 9.7], [3.576, 4.161, 13.073], [9.804, 0.37, 7.334], [9.764, 7.375, 9.538], [4.896, 7.964, 5.376], [0.142, 5.61, 7.736], [4.504, 1.344, 8.099], [8.871, 10.07, 11.644], [6.66, 2.98, 13.952], [0.369, 1.413, 8.039], [4.37, 0.25, 5.677], [5.856, 4.723, 10.989], [9.456, 5.36, 5.38], [2.761, 5.631, 13.195], [3.315, 7.041, 8.682], [2.687, 6.671, 11.867], [7.287, 10.132, 11.571], [8.207, 6.273, 7.527], [3.06, 4.377, 6.435], [7.349, 2.369, 7.124], [8.437, 4.197, 16.881], [9.948, 5.294, 24.568], [6.451, 8.101, 24.623], [8.127, 10.272, 20.526], [1.201, 9.252, 24.192], [9.95, 0.044, 24.569], [8.198, 4.002, 24.197], [8.268, 1.117, 19.007], [1.2, 7.782, 22.802], [1.198, 5.258, 22.61], [2.948, 5.295, 24.563], [10.122, 9.457, 20.014], [8.02, 5.088, 14.851], [2.95, 1.419, 23.093], [2.441, 4.215, 19.319], [8.201, 9.251, 24.196], [6.446, 2.852, 24.624], [6.448, 1.415, 23.099], [1.199, 4.002, 24.192], [8.197, 2.531, 22.81], [6.488, 1.289, 20.881], [2.95, 6.668, 23.094], [9.841, 2.447, 19.338], [4.708, 0.008, 22.611], [6.949, 6.389, 20.323], [2.95, 8.105, 24.619], [4.705, 5.259, 22.612], [4.7, 4.002, 24.194], [4.749, 8.745, 18.738], [2.801, 6.542, 21.038], [1.364, 0.029, 20.559], [8.2, 7.781, 22.808], [7.548, 6.01, 17.372], [0.804, 0.983, 18.751], [8.198, 5.255, 22.613], [7.165, 6.954, 15.576], [8.5, 5.205, 20.614], [4.941, 9.782, 16.992], [4.702, 7.783, 22.805], [9.947, 1.416, 23.096], [10.046, 3.141, 17.502], [3.8, 0.71, 16.112], [3.049, 1.175, 20.937], [6.764, 2.952, 17.042], [8.198, 0.006, 22.614], [4.543, 10.178, 20.405], [6.449, 5.292, 24.571], [9.91, 1.238, 21.043], [6.297, 8.275, 16.846], [4.907, 3.622, 19.22], [1.198, 0.008, 22.61], [9.874, 9.712, 18.024], [9.952, 8.104, 24.62], [6.541, 7.797, 18.936], [4.703, 9.252, 24.194], [1.197, 2.531, 22.802], [1.314, 5.593, 20.42], [5.226, 0.697, 18.533], [8.069, 9.038, 18.721], [10.28, 4.04, 20.425], [6.451, 6.666, 23.097], [4.7, 2.533, 22.804], [9.948, 6.667, 23.095], [6.45, 0.042, 24.572], [2.951, 0.045, 24.562], [8.016, 3.746, 19.209], [2.947, 2.854, 24.618], [3.987, 5.443, 17.697], [6.43, 2.289, 19.037], [2.783, 9.26, 20.279], [9.95, 2.854, 24.621], [9.941, 6.516, 20.953], [9.42, 0.581, 16.698], [1.528, 7.137, 16.226], [6.432, 0.251, 15.532], [0.781, 9.706, 12.394], [7.348, 10.246, 14.384], [1.95, 8.696, 15.89], [3.392, 3.083, 17.293], [7.05, 3.645, 10.791], [0.243, 6.696, 17.156], [3.678, 4.116, 18.42], [10.175, 5.501, 16.473], [1.876, 1.517, 16.803], [5.279, 2.38, 15.51], [8.755, 0.431, 14.312], [3.476, 8.472, 15.989], [6.403, 9.136, 20.612], [9.822, 7.914, 17.021], [7.602, 8.749, 14.527], [0.782, 6.499, 18.547], [1.432, 9.585, 17.029], [3.617, 5.958, 15.601], [5.483, 6.428, 14.92], [1.402, 9.034, 14.549], [3.843, 3.898, 14.653]]}, "structure_after_r2SCAN": {"cell_angstrom": [10.5, 10.5, 30.0], "elements": "Si Si Si O O O O O Si O O O O O O O O O Si O Si O O O Si O O O O O Si O Si O O Si Si O Si Si Si O O O Si O O O Si O O Si O Si Si O O O O O O O O Si O O O Si Si O Si Si Hf O O Hf Hf O Hf O O O O O O Hf O Hf O Hf Hf O O Hf Hf O O O O Hf O O Hf O O O O Hf Hf Hf O Hf O O O O O Hf O O O O O Hf O Hf Hf O Hf O O O Hf O Hf O O O O O Hf O O O O O O Dy P P O O P P O Dy Dy O O O O O O O Dy O O O", "tags": "101000110010010110110100101010110101100011110110011011010001100101011000122122212221121222221212122211121121112211112121112121221111222221211121111111111111111111111111", "positions_angstrom": [[5.726, 7.589, 11.316], [5.356, 6.507, 5.995], [5.576, 1.477, 9.389], [4.18, 5.397, 5.834], [1.628, 4.806, 5.762], [1.114, 8.47, 7.929], [4.481, 1.96, 10.522], [5.009, 4.376, 12.187], [8.049, 5.33, 6.207], [6.78, 2.412, 8.66], [9.509, 3.197, 14.798], [6.089, 2.103, 6.143], [2.906, 4.525, 8.058], [2.87, 2.958, 12.351], [0.042, 10.028, 6.13], [7.128, 0.47, 12.866], [6.586, 6.209, 11.308], [6.75, 5.894, 5.402], [3.42, 5.477, 9.248], [6.55, 8.771, 11.97], [1.043, 8.726, 6.337], [5.576, 8.099, 9.8], [2.514, 9.02, 5.778], [9.442, 9.755, 8.463], [0.419, 1.321, 9.672], [4.476, 9.098, 7.681], [4.222, 7.34, 11.88], [7.927, 3.803, 6.715], [1.295, 1.845, 14.53], [8.487, 1.21, 6.912], [8.805, 3.628, 10.706], [0.681, 10.084, 10.042], [0.017, 8.71, 9.087], [9.24, 3.985, 12.246], [3.513, 2.834, 6.121], [10.266, 1.735, 14.899], [8.51, 4.009, 13.704], [0.571, 7.324, 5.676], [4.574, 1.642, 6.494], [4.758, 7.742, 8.515], [3.0, 1.753, 11.24], [9.62, 2.235, 10.26], [6.488, 0.354, 10.214], [2.679, 0.347, 11.905], [0.358, 5.767, 6.116], [1.766, 2.03, 10.18], [1.567, 7.714, 11.894], [5.62, 6.753, 7.578], [9.351, 6.058, 8.641], [2.567, 5.556, 10.624], [9.136, 4.844, 9.685], [4.083, 9.208, 6.1], [4.94, 4.981, 9.664], [3.673, 4.15, 13.034], [9.804, 0.37, 7.334], [9.774, 7.369, 9.535], [4.896, 7.964, 5.376], [0.142, 5.61, 7.736], [4.504, 1.344, 8.099], [8.928, 9.857, 11.351], [7.086, 3.339, 13.757], [0.369, 1.413, 8.039], [4.37, 0.25, 5.677], [5.948, 4.752, 10.95], [9.456, 5.36, 5.38], [2.87, 5.621, 13.176], [3.315, 7.041, 8.682], [2.733, 6.644, 11.849], [7.368, 10.098, 11.414], [8.207, 6.273, 7.527], [3.06, 4.377, 6.435], [7.349, 2.369, 7.124], [9.183, 4.606, 16.551], [10.811, 5.854, 24.151], [7.314, 8.661, 24.206], [8.94, 10.757, 20.145], [2.064, 9.812, 23.776], [10.813, 0.604, 24.152], [9.062, 4.561, 23.78], [9.119, 1.586, 18.616], [2.063, 8.342, 22.385], [2.061, 5.818, 22.193], [3.812, 5.854, 24.147], [10.927, 9.956, 19.654], [8.592, 5.423, 14.546], [3.813, 1.978, 22.677], [3.239, 4.593, 19.081], [9.065, 9.811, 23.78], [7.31, 3.411, 24.207], [7.312, 1.975, 22.682], [2.062, 4.562, 23.775], [9.06, 3.09, 22.394], [7.349, 1.796, 20.498], [3.814, 7.228, 22.677], [10.666, 2.952, 18.943], [5.571, 0.567, 22.194], [7.759, 6.908, 20.018], [3.814, 8.664, 24.202], [5.568, 5.818, 22.195], [5.563, 4.562, 23.777], [5.51, 9.232, 18.428], [3.633, 7.072, 20.599], [2.188, 0.571, 20.15], [9.063, 8.341, 22.391], [8.301, 6.426, 17.035], [1.575, 1.441, 18.305], [9.062, 5.815, 22.197], [7.768, 7.278, 15.254], [9.359, 5.744, 20.204], [5.644, 10.161, 16.651], [5.565, 8.342, 22.389], [10.81, 1.976, 22.68], [10.871, 3.575, 17.063], [4.45, 1.031, 15.771], [3.886, 1.712, 20.499], [7.497, 3.396, 16.716], [9.062, 0.566, 22.197], [5.347, 10.705, 20.03], [7.312, 5.852, 24.154], [10.794, 1.776, 20.63], [6.955, 8.612, 16.524], [5.729, 4.076, 18.941], [2.061, 0.567, 22.193], [10.647, 10.164, 17.669], [10.816, 8.663, 24.203], [7.31, 8.282, 18.615], [5.566, 9.812, 23.778], [2.06, 3.091, 22.386], [2.157, 6.068, 20.056], [6.068, 1.173, 18.109], [8.842, 9.496, 18.349], [11.075, 4.537, 20.07], [7.314, 7.225, 22.681], [5.563, 3.092, 22.388], [10.812, 7.227, 22.679], [7.313, 0.602, 24.156], [3.814, 0.604, 24.146], [8.86, 4.227, 18.796], [3.811, 3.414, 24.201], [4.658, 5.674, 17.278], [7.253, 2.753, 18.667], [3.593, 9.785, 19.92], [10.813, 3.413, 24.204], [10.787, 7.048, 20.545], [10.097, 0.92, 16.262], [2.27, 7.507, 15.942], [7.18, 0.614, 15.305], [0.929, 9.709, 12.308], [7.973, 10.567, 14.094], [2.673, 9.063, 15.577], [4.16, 3.261, 17.18], [7.152, 3.677, 10.783], [0.93, 7.066, 16.768], [4.442, 4.421, 18.16], [10.829, 5.959, 15.968], [2.528, 1.957, 16.33], [5.858, 2.73, 15.394], [9.368, 0.781, 13.848], [4.192, 8.834, 15.623], [7.212, 9.653, 20.247], [10.582, 8.33, 16.727], [8.297, 9.084, 14.247], [1.436, 6.709, 18.134], [2.184, 9.985, 16.703], [4.181, 6.231, 15.26], [6.077, 6.692, 14.639], [2.026, 9.346, 14.274], [4.099, 3.981, 14.598]]}, "notes_on_the_results": {"known_limit": "Where our DFT code holds a lanthanide's 4f shell in the core, it uses pslibrary's PAW files with an added f projector. That projector was set by agreement with VASP, so a repeat in VASP isn't wholly independent. "}, "run_times": ["melt and quench of 2 cells with the learned potential PET-MAD, 64 runs (168 atoms): 2,572 to 6,268 s each on 4 vCPUs (AMD EPYC, Intel Xeon).", "r²SCAN relaxation in our DFT code, 128 runs (168 atoms): 143 to 1,090 s each on 16 vCPUs (AMD EPYC, Intel Xeon).", "HSE06 single point in our DFT code, 4 runs (168 atoms): 658 to 1,428 s each on 16 vCPUs (AMD EPYC, Intel Xeon)."]}